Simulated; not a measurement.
{"formula": "NiCoGeO4", "space_group": "P4_122", "property": "magnetic ground state among collinear orders", "method": {"name": "r²SCAN+U (U = 2.4 eV on Ni and 2.3 eV on Co)", "program": "dft", "known_error": "On oxides and halides with a U in our tests, it told rightly whether a magnet has a net moment or is an antiferromagnet in 158 of 184, missed measured ordered moments by 0.3 μB on average, and gave an order to 10 of 11 that really have none. Its competing phases and elements may have used any of our builds. Put on one zero, their energies agreed within 0.13 meV per atom in nine of ten, but about one magnetic run in fifty ended in another state."}, "notes": ["The moments are spins alone, and a site's is that within a sphere whose radius is about 0.4 of its atom's shortest bond.", "A label such as O1 counts that element's sites, in the structure's order.", "In our tests on oxides, the gap in r²SCAN with a U missed measured ones by 0.5 eV on average, and was about as often too wide as too narrow."], "caution": "Some of these results are doubtful; see the notes after them.", "values": {"magnetic_order": "antiferromagnetic", "kind_of_order_is_decided_in_this_method": true, "net_moment_μB_per_formula_unit": 0.0, "site_moments_μB": {"Ni": [1.67, -1.67], "Co": [2.5, -2.5], "O1": [0.04, -0.04], "O2": [0.07, -0.07]}, "list_of_orders": [{"order": "the ground state's order (spins opposed in none of the Ni–Ni pairs at 2.95 Å, all of the Co–Ni pairs at 3.42 Å and half at 3.46 Å)", "energy_meV_per_magnetic_atom": -18.2}, {"order": "spins opposed in none of the Ni–Ni pairs at 2.95 Å, all of the Co–Ni pairs at 3.42 Å and 3/4 at 3.46 Å", "energy_meV_per_magnetic_atom": -18.2}, {"order": "Co opposed to Ni (spins opposed in none of the Ni–Ni pairs at 2.95 Å, all of the Co–Ni pairs at 3.42 Å and all at 3.46 Å)", "energy_meV_per_magnetic_atom": -16.4}, {"order": "spins opposed in all of the Ni–Ni pairs at 2.95 Å, half of the Co–Ni pairs at 3.42 Å and half at 3.46 Å", "energy_meV_per_magnetic_atom": -10.3}, {"order": "parallel spins", "energy_meV_per_magnetic_atom": 0}]}, "structure": {"cell": {"a": 5.908, "c": 8.252}, "sites": [["Ni", "4a", 0, 0.2517, 0], ["Co", "4c", 0.2478, 0.2478, 0.375], ["Ge", "4b", 0.5, 0.2471, 0], ["O", "8d", 0.0345, 0.2677, 0.7502], ["O", "8d", 0.2686, 0.4805, 0.9813]], "relaxed_in": "r²SCAN+U (U = 2.4 eV on Ni and 2.3 eV on Co)", "starting_structure": "a guess, made by putting other elements into another crystal's structure, and relaxing or resizing it with learned potentials"}, "ground_state": {"method": "r²SCAN+U", "program": "dft", "energy_above_hull_meV_per_atom": 0}, "notes_on_the_results": {"notes": ["By their coarse meshes of k-points, the list's energies can be several meV off.", "Spins are parallel out to 2.95 Å, and opposed in all of the Co–Ni pairs at 3.42 Å and in half at 3.45 Å.", "This is the lowest state found from 34 collinear starts. The list's distances and energies, per Ni or Co atom, are from rougher runs with fewer k-points, on the structure relaxed from parallel spins. With the two compared states relaxed and with the full k-points, this state lies 18.5 meV per Ni or Co atom below parallel spins. The list leaves out further states, from −14.9 up.", "The electrons with a U may settle in several states, and this is the lowest that a search found in this cell."]}}